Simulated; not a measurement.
{"formula": "Ti3PdPt2ZnIn2", "space_group": "Amm2", "property": "relaxed structure and formation energy", "method": {"name": "r²SCAN", "program": "dft", "known_error": "On alloys and other crystals with few anions or none in our tests, it missed measured formation enthalpies by 0.05 eV per atom and volumes by 1.5% on average. Its competing phases and elements may have used any of our builds. Put on one zero, their energies agreed within 0.13 meV per atom in nine of ten, but about one magnetic run in fifty ended in another state."}, "notes": ["A learned potential took the relaxation's first steps, and DFT finished it. No distortion of lower symmetry was looked for, except any that an order of spins or orbitals brings, so the crystal may be unstable against one.", "The values with spin–orbit coupling rest on a further run, with no atom moved and the spins started along c. All the others leave it out.", "The hull is built from a list of measured and predicted phases of these elements, in the same method. Most of those were relaxed by a learned potential and then loosely by DFT, which in a few left the potential's cell as it was.", "In our tests the cohesive energies of 22 transition metals missed by 0.4 eV per atom on average, and a compound carries its elements' errors in proportion.", "The states at the Fermi level are averaged over about 0.1 eV.", "A label such as Ti1 counts that element's sites, in the structure's order.", "Our list of phases has no other structure of this formula, so none was compared.", "r²SCAN can give a metal moments that are too large, or that the real one lacks, and can choose the wrong order."], "values": {"formation_energy_eV_per_atom": -0.667, "energy_above_hull_meV_per_atom": 31, "cohesive_energy_eV_per_atom": 4.64, "band_gap_eV": 0.0, "states_at_fermi_level_per_eV_per_atom": 0.29, "unenhanced_sommerfeld_coefficient_mJ_per_K2_per_mol_of_atoms": 0.68, "density_g_per_cm3": 10.4, "volume_Å3_per_atom": 16.59, "magnetic_order": "antiferromagnetic", "kind_of_order_is_decided_in_this_method": true, "net_moment_μB_per_formula_unit": 0.0, "formation_energy_with_spin_orbit_eV_per_atom": -0.664, "band_gap_with_spin_orbit_eV": 0.0, "states_at_fermi_level_with_spin_orbit_per_eV_per_atom": 0.29, "dimensions_of_bonding": 3, "is_polar": true, "nearest_neighbours_Å": {"Pd–Zn": 2.56, "Pt–Zn": 2.65, "Pd–In": 2.7, "Ti–Pd": 2.74, "Ti–Pt": 2.75}, "neighbours": {"Ti1": "4 Pt at 2.76 Å, 2 Zn at 2.77 Å, 2 Ti at 2.99 Å, 4 In at 3.06 Å and 1 Pd at 3.23 Å", "Ti2": "1 Pd at 2.74 Å, 4 Pt (2 at 2.75 and 2 at 2.90 Å), 2 Zn at 2.93 Å, 2 Ti at 2.99 Å and 4 In (2 at 2.99 and 2 at 3.07 Å)", "Pd": "2 Zn at 2.56 Å, 4 In at 2.70 Å, 3 Ti (2 at 2.74 and 1 at 3.23 Å) and 2 Pd at 2.99 Å", "Pt": "1 Zn at 2.65 Å, 6 Ti (2 at 2.75, 2 at 2.76 and 2 at 2.90 Å), 2 In at 2.76 Å and 2 Pt at 2.99 Å", "Zn": "2 Pd at 2.56 Å, 2 Pt at 2.65 Å, 6 Ti (2 at 2.77 and 4 at 2.93 Å) and 2 Zn at 2.99 Å [anticuboctahedron]", "In": "2 Pd at 2.70 Å, 2 Pt at 2.76 Å, 2 In at 2.99 Å and 6 Ti (2 at 2.99, 2 at 3.06 and 2 at 3.07 Å) [anticuboctahedron]"}, "shortest_distances_of_other_pairs_Å": {"Zn–In": 3.85}, "lowest_mixture_of_other_formulas": [{"formula": "TiPtZn", "space_group": "Cmcm", "share_of_atoms": 0.333, "formation_energy_eV_per_atom": -0.786, "structure_is_by_analogy": true}, {"formula": "Pd2In3", "space_group": "P-3m1", "share_of_atoms": 0.278, "formation_energy_eV_per_atom": -0.556, "structure_is_from": "the Materials Project"}, {"formula": "Ti5Pt3", "space_group": "P-4m2", "share_of_atoms": 0.267, "formation_energy_eV_per_atom": -0.866, "structure_is_by_analogy": true}, {"formula": "Ti2In5", "space_group": "P4/mbm", "share_of_atoms": 0.078, "formation_energy_eV_per_atom": -0.251, "structure_is_from": "the Materials Project"}, {"formula": "Ti3Pt", "space_group": "Pm-3n", "share_of_atoms": 0.044, "formation_energy_eV_per_atom": -0.694, "structure_is_from": "the Materials Project"}], "energy_above_that_mixture_meV_per_atom": 31}, "structure": {"cell": {"a": 2.988, "b": 13.078, "c": 7.644}, "sites": [["Ti", "2a", 0, 0, 0], ["Ti", "4d", 0, 0.184, 0.405], ["Pd", "2a", 0, 0, 0.5771], ["Pt", "4e", 0.5, 0.166, 0.1052], ["Zn", "2b", 0.5, 0, 0.3048], ["In", "4e", 0.5, 0.1403, 0.7471]], "relaxed_in": "r²SCAN", "before_relaxation": {"source": "a calculated one from the Open Quantum Materials Database", "space_group": "Amm2", "cell": {"a": 3.063, "b": 13.066, "c": 7.631}, "sites": [["Ti", "2a", 0, 0, 0], ["Ti", "4d", 0, 0.1859, 0.3955], ["Pd", "2a", 0, 0, 0.5714], ["Pt", "4e", 0.5, 0.165, 0.0983], ["Zn", "2b", 0.5, 0, 0.3019], ["In", "4e", 0.5, 0.1397, 0.7387]]}}, "notes_on_the_results": {"notes": ["The formation energy is relative to ω-Ti (lower in r²SCAN than its usual form), fcc Pd (ferromagnetic in r²SCAN, unlike the real metal; the moments lower that metal by about 10 meV per Pd atom), fcc Pt, hcp Zn and tetragonal In.", "Its electrons could fill whole bands, but these overlap the next by at least 1.07 eV."]}, "run_times": {"relaxation_and_ground_state": ["The learned potential PET-MAD, first guess at the structure, which DFT may not use (9 atoms): 11 s on 4 vCPUs (AMD EPYC).", "r²SCAN single point, 6 runs (9 atoms): from 19 s (270 k-points, light settings) to 40 s (320 k-points, spin-polarised, light settings) on 4 vCPUs (AMD EPYC), summing to 3.1 min.", "r²SCAN single point, 8 runs (spin-polarised): from 14 s (9 atoms, 270 k-points, light settings) to 45 s (18 atoms, 234 k-points, light settings) on 16 vCPUs, summing to 4.2 min.", "r²SCAN relaxation, 3 runs (spin-polarised): from 15 s (9 atoms, 240 k-points, 2 steps) to 66 s (18 atoms, 300 k-points, 5 steps) on 16 vCPUs (AMD EPYC), summing to 2.3 min.", "r²SCAN single point, 4 runs (18 atoms, spin-polarised, light settings): from 2.3 min (135 k-points) to 4.2 min (150 k-points) on 16 vCPUs (AMD EPYC), summing to 12 min.", "r²SCAN single point with band energies (18 atoms, 300 k-points, bands at 167 k-points, spin-polarised): 80 s on 16 vCPUs (AMD EPYC).", "r²SCAN single point with density of states (18 atoms, 72 k-points, 576-point k-mesh for the density of states, spin-polarised): 37 s on 16 vCPUs (AMD EPYC).", "r²SCAN+SOC single point with density of states (18 atoms, 72 k-points, 576-point k-mesh for the density of states): 1.9 min on 16 vCPUs (AMD EPYC).", "Together these used 6.3 vCPU-hours."]}}